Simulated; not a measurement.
{"formula": "CaMn4O6", "space_group": "P2_1", "property": "orbital make-up of the electronic states", "method": {"name": "r²SCAN+U (U = 1.7 eV on Mn), with Löwdin's projections of the states", "program": "our DFT code", "known_error": "In our tests on eleven compounds of Cr to Ni, VASP's U, which acts on other orbitals than our DFT code's, gave the d states 1 to 9 points more of the valence edge, in one made the lowest empty state another band's, and moved the d states' centre up by up to 0.4 eV and the anion's p down by up to 0.6 in the five where those were compared, while another choice of orbitals often changes a share by 10 to 60% of itself."}, "notes": ["Our DFT code projects the states on free atoms' orbitals, made orthogonal by Löwdin's method, and our own script averages over energy, so counts and shares are approximate.", "A shell's centre is the mean energy of the middle 80% of its filled states, over all its element's atoms, and its marks are the means around their 10% and 90% points. Its count includes its share of the bonds, so a formally empty shell has one too.", "What a shell has below the lowest energy that is counted, as in the 2s bands of N, O and F, is left out, so its count can be short.", "Energies are from the valence-band top, and states are counted down to −12 eV. A shell may have gaps between its marks, so its centre is a mean and needn't be a level. Weight in a distant band can pull a mark far out, and the centre too.", "The U lowers the filled states of the shell that it acts on and raises the empty ones, so these figures depend on its size.", "The shares of the highest filled and the lowest empty state are means over any states that are degenerate with them. Those within 0.3 eV can differ, since a flatter band nearby can outweigh that state.", "The rest of the states lies in shells that aren't named, such as most elements' outer s, or in no orbital, as between the atoms. Most metals' empty p shells aren't projected on, so their neighbours' counts and shares take in part of that weight.", "The empty d shell of Ca is projected on for the shares, and not for the counts.", "The d shell of Ca is wide enough to take in part of the neighbours' states, so its weight in the filled states can be too high.", "The remaining notes are on the crystal's structure and ground state.", "In our tests on oxides, the gap in r²SCAN with a U missed measured ones by 0.5 eV on average, and was about as often too wide as too narrow.", "r²SCAN+U can choose the wrong magnetic order, or give one to a crystal that really has none.", "With a U, an order of the d orbitals can distort a crystal far more than it really does."], "caution": "The crystal's structure or ground state is in some doubt; see the notes after the results.", "structure": {"cell": {"a": 3.133, "b": 15.236, "c": 5.274, "beta": 102.39}, "sites": [["Ca", "2a", 0.2301, 0, 0.3156], ["Mn", "2a", 0.0361, 0.609, 0.1927], ["Mn", "2a", 0.0488, 0.3826, 0.1885], ["Mn", "2a", 0.327, 0.7067, 0.7174], ["Mn", "2a", 0.3664, 0.2937, 0.7341], ["O", "2a", 0.0153, 0.7603, 0.9658], ["O", "2a", 0.141, 0.489, 0.3627], ["O", "2a", 0.2466, 0.8249, 0.5533], ["O", "2a", 0.3612, 0.1686, 0.5502], ["O", "2a", 0.3741, 0.4107, 0.9288], ["O", "2a", 0.4012, 0.6006, 0.8991]], "relaxed_in": "r²SCAN+U (U = 1.7 eV on Mn)", "starting_structure": "a calculated one from the Materials Project"}, "values": {"filled_shells": {"Mn 3d": {"electrons_per_atom": 5.1, "centre_eV": -3.6, "lower_mark_eV": -6.0, "upper_mark_eV": -1.2}, "O 2p": {"electrons_per_atom": 5.2, "centre_eV": -3.94, "lower_mark_eV": -6.1, "upper_mark_eV": -1.6}}, "shares_within_0.3_eV_of_the_valence_band_top_percent": {"O 2p": 48, "Mn 3d": 47, "Ca 3d": 1, "the rest": 4}, "shares_within_0.3_eV_of_the_conduction_band_bottom_percent": {"Mn 3d": 56, "O 2p": 35, "Ca 3d": 2, "the rest": 8}, "shares_of_the_highest_filled_state_percent": {"O 2p": 54, "Mn 3d": 44, "Ca 3d": 1, "the rest": 2}, "shares_of_the_lowest_empty_state_percent": {"Mn 3d": 57, "O 2p": 32, "Ca 3d": 1, "the rest": 10}, "other_spins_edge_below_the_valence_band_top_eV": 0.55, "other_spins_edge_above_the_conduction_band_bottom_eV": 1.04, "top_and_bottom_have_opposite_spins": false}, "ground_state": {"method": "r²SCAN+U", "program": "our DFT code", "energy_above_hull_meV_per_atom": 34, "magnetic_order": "ferrimagnetic"}, "notes_on_the_results": {"notes": ["The remaining notes are on the crystal's structure and ground state.", "The crystal's relaxation began in space group Cmcm with 22 atoms in the primitive cell, and didn't keep that symmetry.", "Against the structure on which the magnetic orders were first compared, the lowest one's relaxation shifts atoms by up to 0.26 Å.", "The electrons with a U may settle in several states, and this is the lowest that a search found in this cell."]}, "run_times": {"this_property": ["Our DFT code, r²SCAN+U single point with density of states, 2 runs (22 atoms, 180 k-points, 792-point k-mesh for the density of states, spin-polarised): 5.5 to 6.1 min each on 16 vCPUs (AMD EPYC).", "Of these, the runs added for the analysis of the shells (methods run: r²SCAN+U) used 88 vCPU-minutes.", "Of these, the runs added for the analysis of the band edges (methods run: r²SCAN+U) used 98 vCPU-minutes.", "A calculation may also rest on runs that weren't added for it."]}}